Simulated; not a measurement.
{"formula": "AuBr2Cl", "space_group": "P2_1/c", "property": "electric field gradients and quadrupole couplings", "method": {"name": "r²SCAN+rVV10", "program": "dft", "known_error": "These runs use's own PAW data, which differ from the ground state's."}, "notes": ["The gradients are for atoms at rest. Vzz is the tensor's principal value of largest size. A coupling is the size of eQVzz/h, for the isotope's tabulated quadrupole moment Q (Stone, IAEA, INDC(NDS)-0833, 2021). A site's number counts its element's sites in the structure's order.", "Spin–orbit coupling is left out, which can move the gradients at and beside Au. In our tests it moved some heavy elements' by next to nothing, and Bi's in Bi₂Se₃ by over half."], "caution": "The crystal's structure or ground state is in some doubt; see the notes after the results.", "values": {"sites": {"Au": {"Vzz_1e21_V_per_m2": -6.64, "asymmetry": 0.76, "Vzz_axis": "at 88° to its shortest bond (to Cl)", "isotope": "197Au", "quadrupole_coupling_size_MHz": 87.8, "highest_NQR_line_MHz": 47.9}, "Br1": {"Vzz_1e21_V_per_m2": -52.2, "asymmetry": 0.22, "isotope": "79Br", "quadrupole_coupling_size_MHz": 389, "highest_NQR_line_MHz": 196}, "Br2": {"Vzz_1e21_V_per_m2": 70.6, "asymmetry": 0.04, "isotope": "79Br", "quadrupole_coupling_size_MHz": 527, "highest_NQR_line_MHz": 264}, "Cl": {"Vzz_1e21_V_per_m2": 31.8, "asymmetry": 0.0, "isotope": "35Cl", "quadrupole_coupling_size_MHz": 62.8, "highest_NQR_line_MHz": 31.4}}}, "structure": {"cell": {"a": 6.303, "b": 6.347, "c": 12.411, "beta": 110.11}, "sites": [["Au", "4e", 0.1678, 0.0246, 0.4091], ["Br", "4e", 0.1177, 0.2284, 0.5687], ["Br", "4e", 0.4346, 0.2152, 0.8936], ["Cl", "4e", 0.2229, 0.6708, 0.7664]], "relaxed_in": "r²SCAN+rVV10", "starting_structure": "a calculated one from the Open Quantum Materials Database"}, "ground_state": {"method": "r²SCAN+rVV10", "program": "dft", "energy_above_hull_meV_per_atom": 8, "magnetic_order": "none"}, "notes_on_the_results": {"notes": ["By Löwdin's projections in the DFT code, Au's d orbitals hold 9.33 electrons, and dxy + dx²−y² − (dxz + dyz)/2 − dz² is −0.54, with z along the axis of Vzz. These counts move charge from anions to cations, so they compare only between sites with like neighbours, and to about 0.03 electron. A positive imbalance makes Vzz more positive, but uneven p orbitals, which aren't counted, often outweigh it.", "The gradient at Au is less sure than the known error says. Those of linear gold(I) were 11 to 38% too small, and those of square-planar gold(III) up to 1.9 mm/s off, most of all where the measured one is near zero.", "The remaining notes are on the crystal's structure and ground state.", "The crystal's relaxation moved far from the starting structure.", "In our tests on crystals of molecules, so narrow a gap in r²SCAN+rVV10 was typically 25 to 40% narrower than HSE06's."]}, "run_times": {"this_property": ["r²SCAN+rVV10 single point with electric field gradients (16 atoms, 90 k-points): 60 s on 4 vCPUs (Intel Xeon).", "r²SCAN+rVV10 single point (16 atoms, 90 k-points): 10 s on 16 vCPUs (AMD EPYC).", "Together these used 6.7 vCPU-minutes."]}}